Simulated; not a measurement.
{"formula": "La3GeBi", "space_group": "Cmcm", "property": "orbital make-up of the electronic states", "method": {"name": "r²SCAN+rVV10, with Löwdin's projections of the states", "program": "our DFT code", "known_error": "In our tests on 61 crystals, our DFT code and VASP agreed within 0.05 eV on a centre and 1 point on a share nine times in ten, but another choice of orbitals often changes a share by 10 to 60% of itself, and typically moves a centre by 0.1 eV, or by 0.3 for an early metal's d and 0.7 for a metal's p."}, "notes": ["Our DFT code projects the states on free atoms' orbitals, made orthogonal by Löwdin's method, and our own script averages over energy, so counts and shares are approximate.", "A shell's centre is the mean energy of the middle 80% of its filled states, over all its element's atoms, and its marks are the means around their 10% and 90% points. Its count includes its share of the bonds, so a formally empty shell has one too.", "Energies are from the Fermi level, and states are counted down to −12 eV, or −17 for La 5d, Ge 4s, Ge 4p, Bi 6s and Bi 6p. A shell may have gaps between its marks, so its centre is a mean and needn't be a level. Weight in a distant band can pull a mark far out, and the centre too.", "Densities of states are of both spins, and are converged to about 5%, except beside narrow peaks and in dips. Those at the Fermi level are averaged over about 0.1 eV, so beside a steep edge they take in its tail.", "The rest of the states lies in shells that aren't named, such as most elements' outer s, or in no orbital, as between the atoms. Most metals' empty p shells aren't projected on, so their neighbours' counts and shares take in part of that weight.", "The d shell of La is wide enough to take in part of the neighbours' states, so its weight in the filled states and at the Fermi level can be too high.", "The f shell of La is empty in the free atom, so its count is mixed in from other states, and its weight in the filled states and at the Fermi level depends much on the projection.", "These states are calculated without spin–orbit coupling, which would split Bi 6p.", "The remaining notes are on the crystal's structure and ground state.", "r²SCAN+rVV10 can give a metal moments that are too large, or that the real one lacks, and can choose the wrong order."], "caution": "The crystal's structure or ground state is in some doubt; see the notes after the results.", "structure": {"cell": {"a": 4.579, "b": 12.455, "c": 11.57}, "sites": [["La", "4c", 0, 0.0554, 0.25], ["La", "8f", 0, 0.3512, 0.0544], ["Ge", "4a", 0, 0, 0], ["Bi", "4c", 0, 0.7554, 0.25]], "relaxed_in": "r²SCAN+rVV10", "starting_structure": "a calculated one from the Alexandria database"}, "values": {"filled_shells": {"La 5d": {"electrons_per_atom": 2.1, "centre_eV": -1.71, "lower_mark_eV": null, "upper_mark_eV": -0.3}, "La 4f": {"electrons_per_atom": 0.1, "centre_eV": -1.39, "lower_mark_eV": -3.8, "upper_mark_eV": -0.3}, "Ge 4s": {"electrons_per_atom": 1.3, "centre_eV": -7.83, "lower_mark_eV": -8.1, "upper_mark_eV": -7.2}, "Ge 4p": {"electrons_per_atom": 2.9, "centre_eV": -1.65, "lower_mark_eV": -2.8, "upper_mark_eV": -1.0}, "Bi 6s": {"electrons_per_atom": 1.6, "centre_eV": -10.79, "lower_mark_eV": -10.9, "upper_mark_eV": -10.6}, "Bi 6p": {"electrons_per_atom": 3.7, "centre_eV": -2.36, "lower_mark_eV": -3.2, "upper_mark_eV": -1.3}}, "states_at_the_fermi_level_per_eV_per_atom": 0.66, "mean_states_per_eV_per_atom_in_ranges_from_the_fermi_level": {"−1.5 to 0 eV": 0.68, "−0.3 to 0 eV": 0.5, "0 to 0.3 eV": 0.85, "0 to 1.5 eV": 1.12}, "shares_at_the_fermi_level_percent": {"La 5d": 79, "La 4f": 6, "Ge 4p": 5, "Bi 6p": 2, "the rest": 8}, "states_at_the_fermi_level_per_eV_per_atom_of_its_element": {"La 5d": 0.87, "La 4f": 0.066, "Ge 4s": 0.009, "Ge 4p": 0.16, "Bi 6s": 0.004, "Bi 6p": 0.072}}, "ground_state": {"method": "r²SCAN+rVV10", "program": "our DFT code", "energy_above_hull_meV_per_atom": 66, "magnetic_order": "ferromagnetic", "kind_of_order_is_decided_in_this_method": false}, "notes_on_the_results": {"notes": ["Part of La 5d lies far down, among the s bands, which pull its lower mark down to −5.5 eV, so that isn't given as a value.", "Within 1.5 eV of the Fermi level the density of states, per eV and atom and averaged over about 0.1 eV, is highest (2.23) at the upper end of that range. Within 1.5 eV of the Fermi level it is lowest (0.38) at −0.30 eV.", "The remaining notes are on the crystal's structure and ground state.", "The magnetic order is undecided, since a rougher run with opposed spins, which are slight within the atomic spheres, ended near or below parallel spins and wasn't followed up."]}, "run_times": {"this_property": ["Our DFT code, r²SCAN+rVV10 single point with density of states, 2 runs (10 atoms, 1,350-point k-mesh for the density of states, spin-polarised): 2.7 min (192 k-points) and 3.3 min (845 k-points) on 16 vCPUs."]}}